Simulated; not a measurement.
{"property": "how strain changes a point defect's energies", "host": "fcc Rh", "formula": "Rh", "defect": "Pd on a site of Rh", "symbol": "Pd_Rh", "method": "Plane-wave PAW DFT, in a supercell of 108 sites with 6×6×6 k-points, Methfessel–Paxton smearing of 0.2 eV and the defect's own symmetry, at 0 K and without vibrations, dispersion or spin–orbit coupling. It started on that site and was rattled and relaxed, and no other site was searched. PBEsol relaxed the atoms to 0.005 eV/Å without strain, and to 0.01 at each strain of the series. r²SCAN and RPBE each moved the atoms again, without strain. Each method has its own lattice and elastic constants, and its cutoff's middle is 390 eV in PBEsol, 450 eV in r²SCAN and 390 eV in RPBE. Each relaxed cell was searched for lower electronic states of that symmetry. A strained one starts from the unstrained structure and magnetic order, so another form may come lower under strain. Dipoles come from the stress less the perfect supercell's, averaged over the defect's own symmetry.", "known_error": "On about 4×4×4 k-points the main method (PBEsol, or RPBE in Fe, Co and Ni) missed 63 measured volumes of solutes and vacancies in elemental metals by just over 25% of their mean size on average, with every clear sign right, which narrowly fails a mark that was set beforehand. It was worst in iron and for both vacancies that were checked, whose contractions came out about twice the measured ones. No compound was checked. The series' departures from straight lines depend on the k-mesh, and are unsure.", "definitions": "Strain and stress are positive in tension. The conventional cell's a lies along x and its b in the plane of x and y, and tensors are listed as xx, yy, zz, yz, xz and xy. The elastic dipole is minus the formation energy's slope in the strain, with the atoms' chemical potentials fixed. The relaxation volume is that energy's slope in the pressure, where 1 Å³ is 6.24 meV/GPa. It's the crystal's change of volume at a fixed number of sites. An atom's listed neighbours are only its nearest, and may leave out bonds that are over about a tenth longer. Under biaxial strain the crystal is a film on the named plane with a free face, and under uniaxial stress a bar along the named direction with free sides, both by linear elasticity.", "notes": [], "host_crystal": {"space_group": "Fm-3m", "a_b_c_Å": {"PBEsol": [3.78, 3.78, 3.78], "r²SCAN": [3.8, 3.8, 3.8], "RPBE": [3.853, 3.853, 3.853]}, "volume_per_atom_Å3": {"PBEsol": 13.5, "r²SCAN": 13.72, "RPBE": 14.3}, "bulk_modulus_GPa": {"PBEsol": 296, "r²SCAN": 282, "RPBE": 239}, "elastic_constants_in_PBEsol_GPa": {"C11": 473, "C12": 208, "C44": 214}}, "structure_in_PBEsol": {"point_group_within_0.04_Å": "m-3m", "in_words": "One Pd has 12 Rh at 2.69 Å, and lies on a site of Rh, which in the perfect crystal has 12 neighbours at a mean 2.67 Å.", "nearest_atoms_Å": ["Pd 0.00 0.00 0.00", "Rh 1.90 1.90 0.00", "Rh 1.90 0.00 1.90", "Rh 1.90 0.00 -1.90", "Rh -1.90 1.90 0.00", "Rh -1.90 -1.90 0.00", "Rh 0.00 -1.90 -1.90", "Rh -1.90 0.00 1.90", "Rh 0.00 1.90 1.90", "Rh 0.00 -1.90 1.90", "Rh 1.90 -1.90 0.00", "Rh -1.90 0.00 -1.90", "Rh 0.00 1.90 -1.90"]}, "Bader_charges_and_volumes_in_PBEsol": "Pd -0.09 e and 13.7 Å³", "elastic_dipole_eV": {"PBEsol": [1.9, 1.9, 1.9, 0.0, 0.0, 0.0], "r²SCAN": [2.0, 2.0, 2.0, 0.0, 0.0, 0.0], "RPBE": [2.0, 2.0, 2.0, 0.0, 0.0, 0.0]}, "relaxation_volume_Å3": {"PBEsol": 1.0, "r²SCAN": 1.1, "RPBE": 1.3}, "slopes_of_the_formation_energy": {"meV_per_%_of_biaxial_strain": {"(1 1 1)": {"PBEsol": -27, "r²SCAN": -29, "RPBE": -29}}, "meV_per_%_of_strain_under_uniaxial_stress": {"[1 0 0]": {"PBEsol": -7, "r²SCAN": -8, "RPBE": -8}}}, "agreement_of_the_methods": "Each of the defect's volumes and slopes has 3 methods. Of the 2 that aren't close to zero, they agree on every sign, and their range is a median 16% of the largest size.", "series_in_PBEsol": {"hydrostatic_pressure": {"volume_change_%": [-1.5, 0.0, 1.5], "pressure_GPa": [4.63, 0.0, -4.26], "defect": {"change_in_formation_energy_meV": [28, 0, -28], "mean_distance_from_Pd_to_its_12_nearest_Rh_Å": [2.677, 2.691, 2.705]}}, "biaxial_strain_on_(1 1 1)": {"strain_%": [-2.0, -1.0, 0.0, 1.0, 2.0], "stress_GPa": [-14.8, -6.96, 0.0, 6.14, 11.53], "volume_change_per_unit_strain": 1.47, "defect": {"change_in_formation_energy_meV": [47, 25, 0, -29, -62], "mean_distance_from_Pd_to_its_12_nearest_Rh_Å": [2.663, 2.677, 2.691, 2.705, 2.72]}}, "uniaxial_stress_along_[1 0 0]": {"strain_%": [-1.0, 0.0, 1.0], "stress_GPa": [-3.49, 0.0, 3.43], "volume_change_per_unit_strain": 0.39, "defect": {"change_in_formation_energy_meV": [6, 0, -8], "mean_distance_from_Pd_to_its_12_nearest_Rh_Å": [2.687, 2.691, 2.695]}}}, "run_times": ["PBEsol relaxation, in the DFT code (108 atoms): 59 s on 32 vCPUs (Intel Xeon).", "PBEsol relaxation and search for lower states of the perfect supercell, in the DFT code (108 atoms): 90 s on 32 vCPUs (AMD EPYC).", "PBEsol relaxation and search for lower states, in the DFT code (108 atoms): 229 s on 32 vCPUs (AMD EPYC).", "PBEsol relaxations and searches for lower states under strain of the perfect supercell, in the DFT code, 3 runs (108 atoms): 235 to 547 s each on 32 vCPUs (AMD EPYC).", "PBEsol relaxations and searches for lower states under strain, in the DFT code, 3 runs (108 atoms): 422 to 1,898 s each on 32 vCPUs (AMD EPYC, Intel Xeon).", "r²SCAN relaxation and search for lower states of the perfect supercell, in the DFT code (108 atoms): 166 s on 32 vCPUs (AMD EPYC).", "r²SCAN relaxation and search for lower states, in the DFT code (108 atoms): 752 s on 32 vCPUs (Intel Xeon).", "RPBE relaxation and search for lower states of the perfect supercell, in the DFT code (108 atoms): 82 s on 32 vCPUs (AMD EPYC).", "RPBE relaxation and search for lower states, in the DFT code (108 atoms): 194 s on 32 vCPUs (AMD EPYC)."]}